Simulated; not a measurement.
{"formula": "Ba2SnBiSb", "space_group": "Pmmn", "property": "relaxed structure and formation energy", "method": {"name": "r²SCAN+rVV10", "program": "dft"}, "notes": ["A learned potential took the relaxation's first steps, and DFT finished it. No distortion of lower symmetry was looked for, except any that an order of spins or orbitals brings, so the crystal may be unstable against one.", "The values with spin–orbit coupling rest on a further run, with no atom moved. All the others leave it out.", "The hull is built from a list of measured and predicted phases of these elements, in the same method. Most of those were relaxed by a learned potential and then loosely by DFT, which in a few left the potential's cell as it was.", "Without spin–orbit coupling, which lowers free atoms of Tl, Pb, Bi and Po, the cohesive energy is too high.", "The states at the Fermi level are averaged over about 0.1 eV.", "Our list of phases has no other structure of this formula, so none was compared."], "structure": {"origin_choice": 2, "cell": {"a": 4.846, "b": 10.223, "c": 7.413}, "sites": [["Ba", "4e", 0.25, 0.5293, 0.2481], ["Sn", "2a", 0.25, 0.25, 0.5516], ["Bi", "2b", 0.25, 0.75, 0.7095], ["Sb", "2a", 0.25, 0.25, 0.9478]], "relaxed_in": "r²SCAN+rVV10", "before_relaxation": {"source": "a calculated one from the Alexandria database", "space_group": "Pmmn", "origin_choice": 2, "cell": {"a": 4.944, "b": 10.345, "c": 7.412}, "sites": [["Ba", "4e", 0.25, 0.5325, 0.2484], ["Sn", "2a", 0.25, 0.25, 0.5472], ["Bi", "2b", 0.25, 0.75, 0.7177], ["Sb", "2a", 0.25, 0.25, 0.9513]]}}, "values": {"formation_energy_eV_per_atom": -0.913, "energy_above_hull_meV_per_atom": 46, "cohesive_energy_eV_per_atom": 3.56, "band_gap_eV": 0.0, "states_at_fermi_level_per_eV_per_atom": 0.4, "unenhanced_sommerfeld_coefficient_mJ_per_K2_per_mol_of_atoms": 0.94, "density_g_per_cm3": 6.55, "volume_Å3_per_atom": 36.73, "magnetic_order": "none", "formation_energy_with_spin_orbit_eV_per_atom": -0.919, "band_gap_with_spin_orbit_eV": 0.0, "states_at_fermi_level_with_spin_orbit_per_eV_per_atom": 0.41, "dimensions_of_bonding": 3, "is_polar": false, "nearest_neighbours_Å": {"Sn–Sb": 2.94, "Sn–Bi": 3.1, "Ba–Sb": 3.62}, "neighbours": {"Ba": "3 Sb at 3.62 Å, 3 Sn (2 at 3.63 and 1 at 3.64 Å), 3 Bi (2 at 3.76 and 1 at 4.10 Å) and 5 Ba (2 at 4.45, 2 at 4.49 and 1 at 4.51 Å) [1 more Bi at 4.59 Å]", "Sn": "1 Sb at 2.94 Å, 2 Bi at 3.10 Å and 6 Ba (4 at 3.63 and 2 at 3.64 Å)", "Bi": "2 Sn at 3.10 Å (103° apart), 2 Sb at 3.51 Å and 6 Ba (4 at 3.76 and 2 at 4.10 Å) [2 more Ba at 4.59 Å]", "Sb": "1 Sn at 2.94 Å, 2 Bi at 3.51 Å and 6 Ba at 3.62 Å"}, "lowest_mixture_of_other_formulas": [{"formula": "Ba2Bi3", "space_group": "Immm", "share_of_atoms": 0.333, "formation_energy_eV_per_atom": -0.952, "structure_is_from": "the Materials Project"}, {"formula": "Ba5Sn2Sb6", "space_group": "Pbam", "share_of_atoms": 0.309, "formation_energy_eV_per_atom": -0.99, "structure_is_by_analogy": true}, {"formula": "BaSn2", "space_group": "P-3m1", "share_of_atoms": 0.229, "formation_energy_eV_per_atom": -0.726, "structure_is_from": "the Materials Project"}, {"formula": "Ba5Sb4", "space_group": "Cmce", "share_of_atoms": 0.129, "formation_energy_eV_per_atom": -1.316, "structure_is_from": "the Materials Project"}], "energy_above_that_mixture_meV_per_atom": 46}, "notes_on_the_results": {"notes": ["The formation energy is relative to bcc Ba, grey Sn, rhombohedral Bi and rhombohedral Sb.", "No moments survive from a start with parallel spins."], "on_the_method": {"known_error": "On compounds with a large volume per atom in our tests, it missed measured formation enthalpies by 0.06 eV per atom and volumes by 1.7% on average. Its competing phases and elements may have used any of our builds. Put on one zero, their energies agreed within 0.13 meV per atom in nine of ten, but about one magnetic run in fifty ended in another state."}}, "run_times": {"relaxation_and_ground_state": ["The learned potential PET-MAD, first guess at the structure, which DFT may not use (10 atoms): 15 s on 4 vCPUs (AMD EPYC).", "r²SCAN+rVV10 single point, 2 runs (10 atoms): 12 s (96 k-points, light settings) and 24 s (45 k-points, spin-polarised) on 4 vCPUs (AMD EPYC).", "r²SCAN+rVV10 single point (10 atoms, 96 k-points, spin-polarised, light settings): 8 s on 16 vCPUs (AMD EPYC).", "r²SCAN+rVV10 relaxation, 2 runs (10 atoms): 17 s (108 k-points, 7 steps) and 19 s (240 k-points, 5 steps) on 16 vCPUs (AMD EPYC).", "r²SCAN+rVV10 single point with band energies (10 atoms, 120 k-points, bands at 138 k-points): 11 s on 16 vCPUs (AMD EPYC).", "r²SCAN+rVV10 single point with density of states (10 atoms, 72 k-points, 576-point k-mesh for the density of states): 14 s on 16 vCPUs (AMD EPYC).", "r²SCAN+rVV10+SOC single point with density of states (10 atoms, 72 k-points, 576-point k-mesh for the density of states): 33 s on 16 vCPUs (AMD EPYC).", "Together these used 31 vCPU-minutes."]}}